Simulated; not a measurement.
{"fragment": "N", "formula": "N", "covered_by": "NH*, 10 in the cell, or 9.1 a nm²", "face": "Ir(211)", "about": "Part of a network of reactions for the thermal atomic layer deposition of Ir on itself. The slab was cut from the crystal at rev-vdW-DF2's lattice (a = 3.859 Å), and is 8.5 Å thick, with its lowest 50% of atoms held. It has (111) terraces three atoms wide, between (100) steps. In rev-vdW-DF2's tests of this slab with Cl, CO and an adatom, a finer k-mesh than the energies' moved an energy of adsorption by up to 0.008 eV (0.4%), a wider cell (where the site was the same) by 0.009 eV (0.5%), and more held layers by 0.02 eV (1.2%), where the percentages are of those energies' mean size.", "method": "Plane-wave PAW DFT in our DFT code. rev-vdW-DF2 made the structures and vibrations, from starts that learned potentials proposed, and r²SCAN+rVV10, optB88-vdW and RPBE are single points on those structures. optB88-vdW is close kin to rev-vdW-DF2, so their agreement shows little. RPBE has no dispersion, so it binds large fragments too weakly, to the slab and to each other. A star marks what is adsorbed. Energies are electronic, with no zero-point energy unless they say so. PET-MAD ran with D3 dispersion. The slab is Ir72, with its lowest 36 atoms held, in a cell of 1.09 nm² by 25 Å, with a dipole correction. Its k-mesh is 2×2 shifted for structures and 3×3 shifted for energies, which are extrapolated from a Gaussian smearing of 0.2 eV. Each energy had a search for lower electronic states. rev-vdW-DF2's also tested for a magnet, and the other methods have spin only where it found one. In a bond or a structure the slab's atoms are marked (s) and the layer's (l), and z is from the slab's highest atom under the layer alone. Atoms count as bonded within 1.22 times the sum of their covalent radii plus 0.1 Å, and hollows of different stacking aren't told apart. Wavenumbers are with the slab held still, so by the reduced mass the stretch of a bond to one of its atoms is too low, by up to about half where that atom is much the lighter. The layer is held still too, so the stretch of a heavy atom's bond to one of its light atoms can be several times too low. The layer's copies are spectators, and whatever the equation names is added to them. Every structure has that same count, which stay whole on the slab but are arranged anew, and its energy is taken against the layer alone, as its own search arranged it, which needn't be the lowest way. What is added can squeeze the spectators into the rest of a small cell, which can cost more than on a wide face at this coverage. Only a metal atom that is added, bare or in a complex, may bond to spectators, and not if one of its ligands is their like. Any other bond to one counts as another species, and so as another step. Whether such a layer would form, or last at a process's temperature, isn't tested here.", "the_layer_alone_in_rev-vdW-DF2": {"copies_by_their_bonds": {"N to 3 Ir": 5, "N to 2 Ir": 5}}, "known_errors": ["Against 9 binding energies of H, O and small molecules on Ru, Rh and Ir, derived from measurements, the mean absolute error was 0.33 eV (29% of the mean size) in rev-vdW-DF2, 0.49 (43%) in r²SCAN+rVV10, 0.33 (29%) in optB88-vdW and 0.29 (25%) in RPBE. In rev-vdW-DF2, all of them were too strong. RPBE's error is mostly that of NH₃ and two alkanes, which it binds too weakly or not at all. In rev-vdW-DF2, 7 differences between them of over 0.2 eV (0.61 on average) were 25% off, and 100% had the right sign. So rev-vdW-DF2 missed our pass mark (0.2 eV and 25%, with differences under 50% off and 85% right in sign). Trends between faces are barely tested. No measured case had a halogen, a precursor or a large ligand, or was on Mo or a compound.", "That check is of clean faces. Among spectators only two values were checked, water's binding among O on Ru and CO's barrier to burning among O on Rh (with 0.44 of a layer, against the measured 0.5), and the mean absolute error was 0.18 eV (20% of the mean size) in rev-vdW-DF2, 0.33 (37%) in r²SCAN+rVV10, 0.18 (21%) in optB88-vdW and 0.27 (30%) in RPBE. These are too few for a pass.", "A lower arrangement may exist. A fragment that is no step's reactant has seldom had such a start.", "Of 161 random states and tops on covered faces, a search twice as long from another seed found one lower by over 0.1 eV for 29 (18%), by 1.12 eV at most, and only a higher one for 25. It found one for 1 of the 2 that had none.", "In 14 random cases with no spin in the narrower cells, VASP's r²SCAN+rVV10 gave the saddles' heights over their two ends within 0.008 eV of this program's on average (1.0% of their mean size), and 0.04 eV at worst."], "search": "The learned potential PET-MAD relaxed 68 starts, and then 48 changes to the lowest. Some were set aside, as it bonded to a spectator (7 starts); a spectator broke up (4 starts). Another learned potential relaxed the lowest again. DFT relaxed 5 of the proposed structures.", "reaction": "NH3(g) → N* + 1.5 H2(g)", "its_energy_eV": {"covered": {"rev-vdW-DF2": 1.46, "r²SCAN+rVV10": 1.54, "optB88-vdW": 1.44, "RPBE": 1.85, "range": "0.41 eV, 26% of their mean size (0.10 eV without RPBE)", "signs": "agree"}, "clean": {"rev-vdW-DF2": 0.2, "r²SCAN+rVV10": 0.23, "optB88-vdW": 0.17, "RPBE": 0.47}}, "rise_from_the_clean_face_eV": {"rev-vdW-DF2": 1.26, "r²SCAN+rVV10": 1.32, "optB88-vdW": 1.26, "RPBE": 1.38, "range": "0.12 eV, 9% of their mean size (0.06 eV without RPBE)", "signs": "agree"}, "in_rev-vdW-DF2": {"bonded": "N to 3 Ir", "bonded_on_the_clean_face": "N to 2 Ir", "bonds_to_the_slab_Å": {"N1–Ir(s)": [1.94, 2.0, 2.01]}, "bader_charge_e": -0.75, "work_function_eV": {"the_layer_alone": 3.67, "with_it": 4.01}, "wavenumbers_cm-1": "432 441 555", "to_the_nearest_spectators_Å": ["N1–H(l) 2.34", "N1–N(l) 3.19", "N1–N(l) 3.69"], "structure_Å": "N1 0.00 0.00 0.03; Ir(s) -0.65 -0.97 -1.60; Ir(s) -0.30 1.67 -0.92; Ir(s) 1.80 -0.10 -0.84; H(l) -1.82 -0.53 1.40; N(l) 3.06 -0.68 0.62; N(l) 1.03 3.26 1.42"}, "run_times": ["a search for a fragment's layers with the learned potential PET-MAD (120 atoms): 3,368 s on 16 vCPUs (AMD EPYC).", "anneals by molecular dynamics, and relaxations with a learned potential, and not DFT (92 atoms): 101 s on one shared H100.", "relaxations with a learned potential, and not DFT, 2 runs (92 to 93 atoms): 1 to 2 s each on one shared H100.", "rev-vdW-DF2 relaxation of a slab in our DFT code, 9 runs (92 to 93 atoms): 104 to 342 s each on 16 vCPUs (AMD EPYC, Intel Xeon).", "rev-vdW-DF2 single point on a slab in our DFT code, with a search for lower electronic states, 3 runs (92 to 93 atoms): 28 to 351 s each on 16 vCPUs (AMD EPYC).", "a search for a fragment's poses with the learned potential PET-MAD (73 atoms): 43 s on 16 vCPUs (Intel Xeon).", "a search for a fragment's poses among spectators with the learned potential PET-MAD (93 atoms): 263 s on 16 vCPUs (AMD EPYC).", "r²SCAN+rVV10 single point on a slab in our DFT code, with a search for lower electronic states, 2 runs (92 to 93 atoms): 184 to 278 s each on 16 vCPUs (AMD EPYC).", "optB88-vdW single point on a slab in our DFT code, with a search for lower electronic states, 2 runs (92 to 93 atoms): 80 to 114 s each on 16 vCPUs (AMD EPYC, Intel Xeon).", "RPBE single point on a slab in our DFT code, with a search for lower electronic states, 2 runs (92 to 93 atoms): 33 to 63 s each on 16 vCPUs (AMD EPYC).", "rev-vdW-DF2 force constants of an adsorbate by finite differences in our DFT code (93 atoms): 185 s on 16 vCPUs (Intel Xeon)."]}